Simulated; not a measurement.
{"formula": "Sc3Rh5Pd2P2", "space_group": "I4/mmm", "property": "relaxed structure and formation energy", "method": {"name": "r²SCAN", "program": "dft", "known_error": "On alloys and other crystals with few anions or none in our tests, it missed measured formation enthalpies by 0.05 eV per atom and volumes by 1.5% on average. Its competing phases and elements may have used any of our builds. Put on one zero, their energies agreed within 0.13 meV per atom in nine of ten, but about one magnetic run in fifty ended in another state."}, "notes": ["A learned potential took the relaxation's first steps, and DFT finished it. No distortion of lower symmetry was looked for, except any that an order of spins or orbitals brings, so the crystal may be unstable against one.", "The hull is built from a list of measured and predicted phases of these elements, in the same method. Most of those were relaxed by a learned potential and then loosely by DFT, which in a few left the potential's cell as it was.", "In our tests the cohesive energies of 22 transition metals missed by 0.4 eV per atom on average, and a compound carries its elements' errors in proportion.", "The states at the Fermi level are averaged over about 0.1 eV.", "A label such as Sc1 counts that element's sites, in the structure's order.", "Our list of phases has no other structure of this formula, so none was compared."], "structure": {"cell": {"a": 3.855, "c": 25.209}, "sites": [["Sc", "2a", 0, 0, 0], ["Sc", "4e", 0, 0, 0.1662], ["Rh", "2b", 0, 0, 0.5], ["Rh", "8g", 0, 0.5, 0.082], ["Pd", "4e", 0, 0, 0.2759], ["P", "4e", 0, 0, 0.3681]], "relaxed_in": "r²SCAN", "before_relaxation": {"source": "a calculated one from the Alexandria database", "space_group": "I4/mmm", "cell": {"a": 3.888, "c": 25.333}, "sites": [["Sc", "2a", 0, 0, 0], ["Sc", "4e", 0, 0, 0.166], ["Rh", "2b", 0, 0, 0.5], ["Rh", "8g", 0, 0.5, 0.0821], ["Pd", "4e", 0, 0, 0.276], ["P", "4e", 0, 0, 0.3681]]}}, "values": {"formation_energy_eV_per_atom": -0.993, "energy_above_hull_meV_per_atom": 41, "cohesive_energy_eV_per_atom": 5.51, "band_gap_eV": 0.0, "states_at_fermi_level_per_eV_per_atom": 0.52, "unenhanced_sommerfeld_coefficient_mJ_per_K2_per_mol_of_atoms": 1.24, "density_g_per_cm3": 8.19, "volume_Å3_per_atom": 15.61, "magnetic_order": "none", "dimensions_of_bonding": 3, "is_polar": false, "nearest_neighbours_Å": {"Rh–P": 2.3, "Pd–P": 2.33, "Sc–Rh": 2.73, "Sc–Pd": 2.76}, "neighbours": {"Sc1": "12 Rh (4 at 2.73 and 8 at 2.83 Å) [cuboctahedron]", "Sc2": "5 Pd (1 at 2.76 and 4 at 3.09 Å), 4 P at 2.86 Å and 4 Rh at 2.87 Å", "Rh1": "4 Sc at 2.73 Å and 8 Rh at 2.83 Å [cuboctahedron]", "Rh2": "2 P at 2.30 Å (114° apart), 6 Rh (4 at 2.73 and 2 at 2.83 Å) and 4 Sc (2 at 2.83 and 2 at 2.87 Å)", "Pd": "1 P at 2.33 Å, 5 Sc (1 at 2.76 and 4 at 3.09 Å) and 4 Pd at 3.02 Å", "P": "4 Rh at 2.30 Å, 1 Pd at 2.33 Å and 4 Sc at 2.86 Å"}, "shortest_distances_of_other_pairs_Å": {"Sc–Sc": 3.85}, "lowest_mixture_of_other_formulas": [{"formula": "Sc3Rh7P4", "space_group": "C2/m", "share_of_atoms": 0.518, "formation_energy_eV_per_atom": -1.153, "structure_is_from": "Alexandria"}, {"formula": "ScPd3", "space_group": "Pm-3m", "share_of_atoms": 0.222, "formation_energy_eV_per_atom": -0.867, "structure_is_from": "the Materials Project"}, {"formula": "Sc2Rh6P", "space_group": "Fm-3m", "share_of_atoms": 0.167, "formation_energy_eV_per_atom": -0.862, "structure_is_from": "Alexandria"}, {"formula": "ScRh", "space_group": "Pm-3m", "share_of_atoms": 0.093, "formation_energy_eV_per_atom": -1.075, "structure_is_from": "the Materials Project"}], "energy_above_that_mixture_meV_per_atom": 41}, "notes_on_the_results": {"notes": ["Through its 4 P, Sc2 shares edges with 4 Sc, and corners with 4 Sc (Sc–P–Sc 145°). That count leaves out Rh and Pd.", "The formation energy is relative to hcp Sc (ferromagnetic in r²SCAN, unlike the real metal; the moments lower that metal by about 40 meV per Sc atom), fcc Rh, fcc Pd (ferromagnetic in r²SCAN, unlike the real metal; the moments lower that metal by about 10 meV per Pd atom) and black P (measured enthalpies usually start from red P or else from white P, which lies higher).", "No lower state came from starting with parallel or opposed spins."]}, "run_times": {"relaxation_and_ground_state": ["The learned potential PET-MAD, first guess at the structure, which DFT may not use (12 atoms): 20 s on 4 vCPUs (AMD EPYC).", "r²SCAN single point, 7 runs (12 atoms): from 15 s (49 k-points, spin-polarised) to 42 s (243 k-points, spin-polarised, light settings) on 4 vCPUs (Intel Xeon), summing to 3.0 min.", "r²SCAN single point, 3 runs (24 atoms, 100 k-points, spin-polarised, light settings): 19 to 35 s each on 16 vCPUs (Intel Xeon), summing to 85 s.", "r²SCAN relaxation (12 atoms, 200 k-points, 5 steps): 6 s on 16 vCPUs (AMD EPYC).", "r²SCAN single point with band energies (12 atoms, 256 k-points, bands at 119 k-points): 14 s on 16 vCPUs (Intel Xeon).", "Together these used 41 vCPU-minutes."]}}